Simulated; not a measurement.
{"formula": "Ca3Cu3Si", "space_group": "C2/m", "property": "Bader charges", "method": {"name": "r²SCAN, with Bader's analysis of the density", "program": "our DFT code", "known_error": "In our tests on over 100 crystals, our DFT code's and VASP's mean charges of an element differed by 0.01 e in the median, and by about 0.3 e at most, in perchlorates, where our DFT code's match a calculation with all the electrons."}, "notes": ["Sites are numbered by element in the order of the structure's list, and are given only where an element's atoms differ by 0.05 e or more.", "A Bader charge is not an oxidation state: in a salt it's usually smaller, and in an alloy it also counts how the atoms share the space.", "Our own script averages the atoms' charges, and gives any maximum of the density on a bond between two like atoms of a non-metal or metalloid to those atoms.", "Electrons between the atoms, as in an electride, count as an atom's unless the density has a maximum there."], "structure": {"cell": {"a": 10.806, "b": 4.128, "c": 14.471, "beta": 109.1}, "sites": [["Ca", "4i", 0.022, 0, 0.3861], ["Ca", "4i", 0.1071, 0, 0.9217], ["Ca", "4i", 0.2468, 0, 0.2311], ["Cu", "4i", 0.3079, 0, 0.4639], ["Cu", "4i", 0.4096, 0, 0.9227], ["Cu", "4i", 0.4486, 0, 0.765], ["Si", "4i", 0.2618, 0, 0.6158]], "relaxed_in": "r²SCAN", "starting_structure": "a calculated one from the Alexandria database"}, "values": {"mean_charges_e": {"Ca": 1.33, "Cu": -1.04, "Si": -0.87}, "charges_of_unlike_sites_e": {"Ca1": 1.36, "Ca2": 1.3, "Ca3": 1.32, "Cu1": -0.6, "Cu2": -1.25, "Cu3": -1.26}, "mean_basin_volumes_Å3": {"Ca": 15.6, "Cu": 27.0, "Si": 24.5}}, "ground_state": {"method": "r²SCAN", "program": "our DFT code", "energy_above_hull_meV_per_atom": 62, "magnetic_order": "none"}, "run_times": {"this_property": ["Our DFT code, r²SCAN single point with Bader charges (14 atoms, 288 k-points): 26 s on 16 vCPUs (AMD EPYC)."]}}